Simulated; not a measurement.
{"formula": "RbLi(BH4)2", "space_group": "Cmc2_1", "property": "refractive index and optical absorption", "method": {"name": "r²SCAN by independent particles, moved to HSE06's gap, without excitons, local fields, phonons or spin–orbit coupling", "program": "dft", "known_error": "In our tests on 54 crystals with direct gaps over 1.2 eV, it missed the refractive index measured below the gap by 3% on average, while Abbe numbers were about a quarter too high, and absorption near the edge was often only half the measured."}, "notes": ["The onsets share the error of HSE06's gap. In our tests on 19 crystals other than halides to which it gave over 6 eV, HSE06 missed the measured gap, mostly an edge of absorption, by 0.65 eV on average, and was usually too narrow.", "Coordinates of k are in the reciprocal axes of the conventional cell.", "The remaining notes are on the crystal's structure and ground state.", "The gap in r²SCAN is typically 20 to 30% too narrow, by our tests."], "caution": "The crystal's structure or ground state is in some doubt; see the notes after the results.", "values": {"refractive_index_at_long_wavelengths": 1.56, "electronic_permittivity": 2.44, "refractive_index_at_589_nm": 1.58, "refractive_index_at_589_nm_by_polarisation": {"along a": 1.59, "along b": 1.57, "along c": 1.58}, "birefringence_at_long_wavelengths": 0.011, "birefringence_at_589_nm": 0.012, "abbe_number": 50, "onset_of_direct_absorption_at_1_per_μm_eV": 7.63, "onset_above_band_gap_eV": 0.53, "onset_of_direct_absorption_at_10_per_μm_eV": 8.2, "direct_absorption_at_589_nm_per_μm": 0, "efficiency_of_an_ideal_solar_cell_0.5_μm_thick_by_direct_absorption_percent": 0.0}, "structure": {"cell": {"a": 4.5, "b": 14.2, "c": 7.838}, "sites": [["Rb", "4a", 0, 0.1269, 0], ["Li", "4a", 0, 0.3961, 0.0558], ["B", "4a", 0, 0.1881, 0.5843], ["B", "4a", 0, 0.4845, 0.7778], ["H", "4a", 0, 0.102, 0.5759], ["H", "4a", 0, 0.2218, 0.4412], ["H", "4a", 0, 0.4306, 0.3028], ["H", "4a", 0, 0.4692, 0.6246], ["H", "8b", 0.2191, 0.2133, 0.6648], ["H", "8b", 0.2239, 0.4505, 0.839]], "relaxed_in": "r²SCAN", "starting_structure": "a calculated one from the Materials Cloud three-dimensional crystals database, as copied in the data set Massive Atomic Diversity"}, "ground_state": {"method": "r²SCAN", "program": "dft", "energy_above_hull_meV_per_atom": 9, "magnetic_order": "none"}, "notes_on_the_results": {"notes": ["Every transition is moved up by 0.80 eV, which makes the least direct gap 7.29 eV, as in HSE06. The band gap in HSE06 is 7.10 eV, and without phonons nothing is absorbed between the two.", "The transition across r²SCAN's least direct gap, at a point near k = (0, 1, 0.12), is weak: its Kane energy 2|p|²/m is 0.03 eV, as a mean over polarisations (0.00 along a, 0.09 along b and 0.00 along c). The first transition at that point whose mean Kane energy is 1 eV or more lies 0.53 eV higher.", "Direct absorption that is under 1 per μm, but can still matter in a thick piece, begins at the least direct gap of 7.29 eV.", "Some polarisation reaches 1 per μm at 7.55 eV, and at 7.88 eV all of them do, a spread of 0.33 eV. By axis, it is first reached at 7.55 eV along a, 7.63 eV along b and 7.88 eV along c.", "Up to 14 eV, the mean ε₂, smoothed, has a peak of 4.6 at 9.8 eV.", "The remaining notes are on the crystal's structure and ground state.", "The crystal lies 9 meV per atom above another structure of this formula, one built by analogy with a form of KLiB₂H₈, in space group Pnma."]}, "run_times": {"this_property": ["HSE06 single point with band energies (24 atoms, 32 k-points, bands at 1 k-point): 15 s on 16 vCPUs (AMD EPYC).", "r²SCAN single point with independent-particle optics, 2 runs (24 atoms, 72 k-points): 16 s (1 k-point for the optics, 44 empty bands) and 2.0 min (64 empty bands) on 4 vCPUs (AMD EPYC).", "Together these used 13 vCPU-minutes."]}}